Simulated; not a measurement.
{"formula": "Ta4GeC2S", "space_group": "P-6m2", "property": "plasma frequency and Fermi velocity", "method": {"name": "r²SCAN", "program": "The DFT code and BoltzTraP2 26.3.1", "known_error": "In our tests on 28 metals, its plasma frequencies missed the measured ones by 13% in the median and were mostly too high, most of all in the magnets Fe and FeSn, at 1.7 and 2.6 times the measured."}, "notes": ["BoltzTraP2 interpolated the bands from 176 irreducible k-points. The sums over the Fermi surface are at 300 K, without spin–orbit coupling. The plasma frequency is Drude's, unscreened. All electrons are taken to have one mean free path λ, which isn't calculated. Correlations that make electrons heavier are left out."], "values": {"plasma_frequency_eV": 4.96, "rms_fermi_velocity_1e5_m_per_s": 5.89, "resistivity_times_mean_free_path_1e-16_ohm_m2": 12.8, "lowest_plasma_frequency_eV": 4.85, "highest_plasma_frequency_eV": 5.02, "resistivity_times_mean_free_path_along_best_axis_1e-16_ohm_m2": 12.3, "resistivity_times_mean_free_path_along_worst_axis_1e-16_ohm_m2": 13.0}, "structure": {"cell": {"a": 3.294, "c": 11.817}, "sites": [["Ta", "2g", 0, 0, 0.3494], ["Ta", "2h", "1/3", "2/3", 0.162], ["Ge", "1a", 0, 0, 0], ["C", "2i", "2/3", "1/3", 0.2564], ["S", "1d", "1/3", "2/3", 0.5]], "relaxed_in": "r²SCAN", "starting_structure": "a calculated one from the Open Quantum Materials Database"}, "ground_state": {"method": "r²SCAN", "program": "dft", "energy_above_hull_meV_per_atom": 71, "magnetic_order": "none"}, "notes_on_the_results": {"notes": ["The plasma frequency is 5.02 eV in the ab plane and 4.85 along c, with a root mean square of 4.96. On their own k-mesh, these sums have 0.38 states per eV and atom at the Fermi level.", "The resistivity times λ is 13.0 × 10⁻¹⁶ Ω m² in the ab plane and 12.3 along c, with a harmonic mean of 12.8."]}, "run_times": {"this_property": ["r²SCAN single point with band energies, 2 runs (8 atoms, 576 k-points): 17 s (bands at 72 k-points) and 21 s (bands at 176 k-points) on 4 vCPUs (AMD EPYC).", "r²SCAN single point with band energies (8 atoms, 576 k-points, bands at 320 k-points): 16 s on 16 vCPUs (AMD EPYC).", "BoltzTraP2, band interpolation and Boltzmann transport, 2 runs (8 atoms, 5 bands): 7 s (176 irreducible k-points) and 8 s (72 irreducible k-points) on 4 vCPUs (Intel Xeon).", "Together these used 7.8 vCPU-minutes."]}}